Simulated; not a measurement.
{"formula": "Na3Al2(PO4)2F3", "space_group": "Cmc2_1", "property": "Bader charges", "method": {"name": "r²SCAN, with Bader's analysis of the density", "program": "our DFT code", "known_error": "In our tests on over 100 crystals, our DFT code's and VASP's mean charges of an element differed by 0.01 e in the median, and by about 0.3 e at most, in perchlorates, where our DFT code's match a calculation with all the electrons."}, "notes": ["A Bader charge is not an oxidation state: in a salt it's usually smaller, and in an alloy it also counts how the atoms share the space.", "Our own script averages the atoms' charges, and gives any maximum of the density on a bond between two like atoms of a non-metal or metalloid to those atoms.", "The remaining notes are on the crystal's structure and ground state.", "The gap in r²SCAN is typically 20 to 30% too narrow, by our tests."], "values": {"mean_charges_e": {"Na": 0.9, "Al": 2.63, "P": 3.91, "O": -1.63, "F": -0.9}, "mean_basin_volumes_Å3": {"Na": 8.6, "Al": 3.1, "P": 2.6, "O": 14.9, "F": 14.3}}, "structure": {"cell": {"a": 10.373, "b": 8.785, "c": 8.77}, "sites": [["Na", "4a", 0, 0.025, 0], ["Na", "4a", 0, 0.2734, 0.2321], ["Na", "4a", 0, 0.3745, 0.8582], ["Al", "8b", 0.1788, 0.2542, 0.5163], ["P", "8b", 0.2466, -0.0022, 0.7615], ["O", "8b", 0.1604, 0.0953, 0.6595], ["O", "8b", 0.158, 0.1034, 0.3589], ["O", "8b", 0.1611, 0.3987, 0.6684], ["O", "8b", 0.1654, 0.4049, 0.3634], ["F", "4a", 0, 0.2522, 0.5087], ["F", "8b", 0.1451, 0.2451, 0.0177]], "relaxed_in": "r²SCAN", "starting_structure": "a calculated one from the Materials Project"}, "ground_state": {"method": "r²SCAN", "program": "our DFT code", "energy_above_hull_meV_per_atom": 6, "magnetic_order": "none"}, "run_times": {"this_property": ["Our DFT code, r²SCAN single point with Bader charges (36 atoms, 108 k-points): 21 s on 16 vCPUs (Intel Xeon)."]}}